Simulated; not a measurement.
{"step": "Mo((CH3)3CN)2* → Mo(CH3C(CH2)(CH3)N)((CH3)3CN)* + H*", "face": "Mo₅Si₃(110)", "about": "Part of a network of reactions for the thermal atomic layer deposition of Mo5Si3 on itself. The slab was cut from the crystal at rev-vdW-DF2's lattice (a = 9.661, c = 4.905 Å), and is 6.8 Å thick, with its lowest 39% of atoms held and Si outermost. In rev-vdW-DF2 it had the lowest surface energy of 18 endings of 3 low-index faces that aren't polar, each in its smallest cell, at chemical potentials midway between those of the film's equilibria with its two neighbouring solids. In rev-vdW-DF2's tests of this slab with Cl, CO and an adatom, a finer k-mesh than the energies' moved an energy of adsorption by up to 0.01 eV (0.7%), a wider cell (where the site was the same) by 0.010 eV (0.5%), and more held layers by 0.11 eV (5.8%), where the percentages are of those energies' mean size.", "method": "Plane-wave PAW DFT in our DFT code. rev-vdW-DF2 made the structures and vibrations, from starts that learned potentials proposed, and r²SCAN+rVV10, optB88-vdW and RPBE are single points on those structures. optB88-vdW is close kin to rev-vdW-DF2, so their agreement shows little, and RPBE has no dispersion, so it binds large fragments too weakly. A star marks what is adsorbed. Each fragment is alone in its cell on a clean face, where a film that grows is crowded and rough. Energies are electronic, with no zero-point energy unless they say so. The slab is Mo50Si40, with its lowest 35 atoms held, in a cell of 1.68 nm² by 25 Å, with a dipole correction. Its k-mesh is 2×2 shifted for structures and 3×3 shifted for energies, which are extrapolated from a Gaussian smearing of 0.2 eV. Each energy had a search for lower electronic states. rev-vdW-DF2's also tested for a magnet, and the other methods have spin only where it found one. Wavenumbers are with the slab held still, so by the reduced mass the stretch of a bond to one of its atoms is too low, by up to about half where that atom is much the lighter. Reactants and products are each at their lowest found, and apart, from runs that aren't among those timed here. Atoms count as bonded within 1.22 times the sum of their covalent radii plus 0.1 Å, and hollows of different stacking aren't told apart.", "search": "The learned potential PET-MAD began 18 scans and 40 guesses with the bonds half made, and refined the lowest, which it also tried at 24 other places. Another learned potential climbed from 32 copies of the lowest tops. DFT tried 2 of the lowest paths, and a lower one may exist. Moves between sites and conformers are taken to be faster than the step. One calculator jumped between all these structures, which is the likely cause of any warning on its trajectory's energy.", "known_errors": ["Against 15 barriers of small molecules on Ru, Rh, Ir and NiAl, derived from measurements (three are those of functionals that match molecular beams, one of them RPBE), the mean absolute error was 0.41 eV (46% of the mean size) in rev-vdW-DF2, 0.50 (55%) in r²SCAN+rVV10, 0.35 (39%) in optB88-vdW and 0.16 (18%) in RPBE. On average rev-vdW-DF2 put the 7 from the gas 0.56 eV (77%) too low, the 5 splittings on the surface 0.29 eV (31%) too low and the 3 recombinations 0.28 eV (22%) too high. In rev-vdW-DF2, 29 differences between them of over 0.2 eV (0.87 on average) were 58% off, and 86% had the right sign. So rev-vdW-DF2 missed our pass mark (0.2 eV and 25%, with differences under 50% off and 85% right in sign). RPBE met it. Trends between faces are barely tested. No measured case had a halogen, a precursor or a large ligand, or was on Mo or a silicide.", "In all 26 whole reactions that were checked against tabulated enthalpies (of metal halides, carbonyls and RuO₄), all four methods put the way from the gaseous precursor to the film too far uphill, by a mean 1.6 to 1.9 eV a molecule (47% to 57% of the mean size). Their spread doesn't show this error, and how it's shared among the steps is unknown.", "A random 162 steps were searched again on PET-MAD alone, about three times as hard and from another seed. In rev-vdW-DF2 its top was over 0.1 eV lower (about 14% of a typical barrier) in 24, and that much higher in 11. Only 10 of the lower ones were converged saddles that lead to the products, and those were at most 0.5 eV lower.", "As a test of the program alone, VASP made r²SCAN+rVV10 single points on the same structures for 1099 steps of smaller fragments without spin. Its barriers differed from our DFT code's by a mean 0.004 eV (0.6% of their mean size), and by at most 0.03."], "outcome": "The top is a saddle that was converged on DFT's forces, with a negative curvature along its mode. DFT relaxations from its two sides gave the structures before and after it. Those could stop at 0.05 eV/Å, so either may be a shelf and no true minimum.", "top_above_the_reactants_eV": {"rev-vdW-DF2": 1.5, "r²SCAN+rVV10": 1.62, "optB88-vdW": 1.55, "RPBE": 1.29, "range": "0.33 eV, 22% of their mean size (0.12 eV without RPBE)"}, "reaction_energy_eV": {"rev-vdW-DF2": -0.61, "r²SCAN+rVV10": -0.75, "optB88-vdW": -0.54, "RPBE": -0.65, "range": "0.21 eV, 33% of their mean size (0.21 eV without RPBE)", "signs": "agree"}, "rates": {"about": "By transition-state theory, at kT/h over the highest in free energy of the top and the two sides, with no tunnelling, diffusion or count of equivalent paths. Where two fragments meet, a constant is per site, and is to be multiplied by both coverages. The adsorbate's atoms vibrate harmonically on a rigid slab, with imaginary modes and those under 50 cm⁻¹ raised to that, which understates the entropy of what is loosely bound.", "°C": [200, 300, 400], "forward": {"rev-vdW-DF2_zero_point_change_to_the_top_eV": -0.13, "rev-vdW-DF2_prefactor_over_the_top_at_300_°C_per_s": "6.8e+12", "log10_rate_constant_per_s": {"rev-vdW-DF2": [-1.8, 0.8, 2.6], "r²SCAN+rVV10": [-3.0, -0.2, 1.7], "optB88-vdW": [-2.3, 0.4, 2.3], "RPBE": [0.5, 2.6, 4.2], "range": [3.5, 2.8, 2.5], "range_without_RPBE": [1.2, 1.0, 0.9]}}, "backward": {"rev-vdW-DF2_zero_point_change_to_the_top_eV": -0.05, "rev-vdW-DF2_prefactor_over_the_top_at_300_°C_per_s": "3.8e+13", "log10_rate_constant_per_s": {"rev-vdW-DF2": [-8.5, -4.6, -1.8], "r²SCAN+rVV10": [-11.2, -6.8, -3.7], "optB88-vdW": [-8.2, -4.3, -1.6], "RPBE": [-6.7, -3.1, -0.5], "range": [4.5, 3.7, 3.2], "range_without_RPBE": [3.0, 2.5, 2.1]}}}, "in_rev-vdW-DF2": {"apart": {"Mo((CH3)3CN)2*": "Mo to 3 Mo and 3 Si; N to 2 Mo (×2)", "Mo(CH3C(CH2)(CH3)N)((CH3)3CN)*": "Mo to 3 Mo and 3 Si; C to 1 Si; N to 1 Mo and 1 Si; N to 2 Mo", "H*": "H to 2 Mo"}, "along_the_path": {"before": {"eV_against_the_top_on_the_structures_mesh": -1.32, "parting_C11–H13_Å": 1.1, "bonded": "Mo to 3 Mo and 3 Si; N to 2 Mo"}, "top": {"eV_against_the_top_on_the_structures_mesh": 0.0, "parting_C11–H13_Å": 1.61, "bonded": "Mo to 3 Mo and 3 Si; C to 1 Mo; H to 2 Mo; N to 2 Mo"}, "after": {"eV_against_the_top_on_the_structures_mesh": -0.19, "parting_C11–H13_Å": 2.17, "bonded": "Mo to 3 Mo and 3 Si; C to 1 Mo; H to 2 Mo; N to 2 Mo"}}, "at_the_top": {"bonds_to_the_slab_Å": {"Mo1–Si(s)": [2.39, 2.6, 2.77], "Mo1–Mo(s)": [2.83, 3.1, 3.24], "C11–Mo(s)": [2.5], "H13–Mo(s)": [1.8, 2.0], "N29–Mo(s)": [2.13, 2.15]}, "own_bonds_Å": {"C2–C6": 1.54, "C6–C7": 1.54, "C6–C11": 1.55, "Mo1–N15": 1.76, "C6–N15": 1.44, "C16–C20": 1.54, "C20–C21": 1.54, "C20–C25": 1.53, "Mo1–N29": 2.13, "C20–N29": 1.51}, "bader_charge_e": -0.69, "bader_charges_e": {"Mo1": 1.08, "C2": 0.03, "C6": 0.39, "C7": 0.02, "C11": -0.2, "N15": -1.0, "C16": 0.01, "C20": 0.31, "C21": -0.01, "C25": 0.01, "N29": -1.16}, "work_function_eV": {"clean": 4.94, "with_it": 4.3}, "d_band_centre_of_the_bonded_atoms_when_clean_eV": -0.34, "largest_move_of_a_slab_atom_Å": 0.35, "wavenumbers_cm-1": "738i 48 75 84 97 117 123 141 157 166 209 216 223 229 240 248 259 289 295 302 317 343 377 382 408 483 498 520 529 555 597 712 748 755 817 844 893 898 907 912 924 981 999 1007 1027 1072 1092 1138 1161 1179 1190 1194 1201 1330 1335 1337 1354 1365 1384 1411 1417 1422 1424 1429 1438 1439 1445 1449 1452 1581 2894 2926 2934 2937 2942 2947 2973 2992 2996 2998 3003 3009 3013 3013 3014 3016 3021", "structure_Å": "Mo1 0.00 0.00 0.85; C2 2.12 1.58 3.88; H3 1.57 2.45 3.51; H4 1.51 1.07 4.64; H5 3.06 1.92 4.35; C6 2.45 0.62 2.72; C7 3.16 -0.64 3.25; H8 3.37 -1.33 2.42; H9 4.12 -0.35 3.72; H10 2.54 -1.15 3.99; C11 3.30 1.34 1.65; H12 3.22 2.43 1.79; H13 3.25 0.27 0.46; H14 4.36 1.08 1.74; N15 1.22 0.19 2.11; C16 -0.52 -2.90 2.96; H17 -0.29 -3.86 2.48; H18 0.39 -2.29 2.98; H19 -0.83 -3.10 4.00; C20 -1.65 -2.18 2.21; C21 -2.03 -0.90 2.99; H22 -1.18 -0.21 3.10; H23 -2.35 -1.18 4.01; H24 -2.86 -0.37 2.50; C25 -2.88 -3.08 2.16; H26 -2.67 -4.02 1.63; H27 -3.73 -2.58 1.67; H28 -3.19 -3.33 3.19; N29 -1.14 -1.80 0.83; Mo(s) -0.28 1.20 -2.00; Si(s) 1.09 -0.91 -1.08; Mo(s) 2.47 1.40 -0.71; Mo(s) -2.05 -0.91 -0.87; Si(s) 0.22 2.66 0.09; Si(s) -1.92 1.57 0.05; Mo(s) 3.77 -0.96 -1.02; Mo(s) -0.63 -3.15 -0.77"}}, "notes": ["Whatever has over nine atoms other than H is in a wider cell than the rest. Each energy is taken against its own cell's clean slab."], "run_times": ["a search for a fragment's poses with the learned potential PET-MAD (119 atoms): 1,400 s on 16 vCPUs (AMD EPYC).", "a search for a step's saddles with the learned potential PET-MAD (119 atoms): 2,039 s on 16 vCPUs (Intel Xeon).", "rev-vdW-DF2 search for a saddle and its ends in our DFT code, with the learned potential PET-MAD choosing the steps (119 atoms): 1,529 s on 16 vCPUs (AMD EPYC).", "rev-vdW-DF2 relaxation of a slab in our DFT code (90 atoms): 49 s on 16 vCPUs (AMD EPYC).", "rev-vdW-DF2 single point on a slab in our DFT code, with a search for lower electronic states, 3 runs (90 to 119 atoms): 79 to 969 s each on 16 vCPUs (AMD EPYC, Intel Xeon).", "r²SCAN+rVV10 single point on a slab in our DFT code, with a search for lower electronic states, 2 runs (90 to 119 atoms): 180 to 182 s each on 16 vCPUs (AMD EPYC).", "optB88-vdW single point on a slab in our DFT code, with a search for lower electronic states, 2 runs (90 to 119 atoms): 100 to 248 s each on 16 vCPUs (AMD EPYC, Intel Xeon).", "RPBE single point on a slab in our DFT code, with a search for lower electronic states, 2 runs (90 to 119 atoms): 64 to 86 s each on 16 vCPUs (AMD EPYC).", "searches for saddles and their ends with a learned potential, and not DFT (119 atoms): 27 s on one shared H100.", "rev-vdW-DF2 force constants of an adsorbate by finite differences in our DFT code, 5 runs (119 atoms): 866 to 3,747 s each on 16 vCPUs (AMD EPYC, Intel Xeon)."]}